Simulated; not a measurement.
{"subject": "A step of wet etching: the Si–Si bond of Si(SiH₃)F₂–SiH₃, attacked in water by water, with 2 further water molecules", "context": "The cluster is a free molecule that stands for one site of silicon, with no lattice to hold it. The etchant is met in rinses and every aqueous bath. Clusters and etchants are crossed systematically, so this needn't be a workable etch, and one step's rate isn't a film's etch rate.", "cluster_smiles": "F[Si:1](F)([SiH3])[SiH3:2]", "etchant_smiles": "[OH2:3]", "numbered_atoms": "1 is the centre, 2 leaves it, and 3 or an atom like it attacks. Protons on N, O, S and halogens are free to move, so the names are of the starting forms.", "total_charge": 0, "method": {"search": "A learned potential (OrbMol-v2), with a correction for the solvent that we fitted to DFT, searched at random for the complexes, intermediates and saddles, with protons passing directly or by way of the other molecules. It kept only paths on which the named etchant breaks the named bond, though a water may bind the centre too, and which leave the cluster's other bonds whole. So an attack by another of the molecules, on another bond or on a capping group may be faster. Most of that search ran on a quicker network that we taught to copy the potential, which then refined the lowest. All structures are closed shells, so no path by way of radicals, or of the solid's own electrons and holes, was searched.", "structures_and_vibrations": "B3LYP-D4 in PySCF, in a C-PCM continuum of water with SMD's radii (but at least 2 Å for metals), then converged the lowest candidates, followed each saddle downhill to both its ends by relaxations in short steps, and gave the vibrations, by differences of its forces. Its basis is def2-SVP on H to F, and def2-TZVP on heavier atoms without the main groups' f functions, with diffuse functions on N, chalcogens and halogens. Every structure, vibration and energy here is from DFT or beyond. ", "energies": "Final energies are single points by PySCF, in the def2-TZVPD basis with density fitting, in SMD's continuum of water at 25 °C, with SMD18's radii for Br and I and at least 2 Å for each metal. Elements past Kr have def2's scalar-relativistic core potentials, and there is no other relativity, no spin–orbit coupling and no counterpoise correction. The second continuum is C-PCM, with 1.2 times the van der Waals radii (1.32 Å for H, and at least 2.4 Å for metals) and no surface tensions. The values in a vacuum are on the same structures. There most ions with two or more negative charges don't bind their last electrons, which only the basis holds in. CCSD(T) is a composite estimate of its basis limit in a vacuum, with ωB97M-V's solvation energy added: Hartree–Fock in quadruple zeta, MP2's correlation extrapolated from triple and quadruple zeta (both by PySCF), and Psi4's DLPNO-CCSD(T) less its local MP2 in triple zeta, with its normal cut-offs, but for a tight one on pairs and looser ones on triples. The bases are jun-cc-pV(n+d)Z for H, B to F and Al to Cl, cc-pwCVnZ for the d block, and aug-cc-pwCVnZ less its highest diffuse shell for the heavier p block, with core potentials from Cu on. The d block's outer cores and the heavier p block's d shells are correlated, and other cores are frozen. On 14 small reactions of ours, the local approximation was 0.014 eV (0.6% of their mean size) from canonical CCSD(T) on average, and at most 0.04 eV (3%), and bound every complex a little too weakly.", "charges_and_bond_orders": "Charges, Wiberg's bond orders (both in intrinsic atomic orbitals) and frontier levels are ωB97M-V's in SMD. Atoms are numbered by their lines in that point's own structure, and angles are in degrees.", "free_energies": "A free energy adds to each method's energy the zero-point and thermal terms of a rigid rotor and harmonic oscillator, with Grimme's free-rotor entropy for soft modes, at 1 mol/L. Each state is the lowest arrangement that was found for it, with no symmetry number or entropy of conformers, so values are for one bond. Changes of conformer and of hydrogen bonds, the moves of protons away from an intermediate's centre or within the reactants' and products' complexes, and a metal's uptake of water are all taken to be fast.", "barriers_and_rates": "The barrier is the largest rise in free energy along the path, from the separate reactants, their complex, or any intermediate that is reached before that rise's top. B3LYP-D4, with estimated thermal terms, judges which minima off the path are so reached. But where such a minimum seemed deep enough to raise the barrier, and its way in lay within about 30 kJ/mol of that top, ωB97M-V at 25 °C settles it for all methods. Every method's barrier is along the path that is lowest by ωB97M-V, which needn't be its own lowest. Rates are Eyring's, with no tunnelling or recrossing. The continuum is that of pure water at 25 °C at every temperature, which is a rough stand-in for a hot or concentrated bath, and its own entropy is counted in the energy. Bringing molecules together costs a gas's entropy here, so a barrier from the separate reactants probably grows too fast with temperature, by roughly 15 kJ/mol in 100 K, and these rates give no reliable activation energy."}, "known_errors": "These calculations missed their check against measurements, in every method. On 31 measured rates of molecules in water, ωB97M-V's barriers are 13 kJ/mol (17%) off on average, which is over a hundredfold in rate. It orders 49 of 53 clearly different pairs of molecules' rates rightly, but its differences are about as far off as the measured ones are large. Against 19 etch rates of Si, Ge and their compounds, each taken as one site's barrier, it's 27 kJ/mol (30%) off, and orders only 16 of 21 clear pairs rightly, so it doesn't predict selectivities. Its 22 activation energies are 30 kJ/mol (51%) too low on average. No molecule tested an oxidation, fluoride's attack on Si, or any bond of Si or Ge but Si–O, and nothing tested HfO₂, ZrO₂, a low-k film or any III–V compound but AlN. For Si–Si and Si–H bonds, ωB97M-V's barriers are 4 kJ/mol (5%) off on average against five etch rates of silicon, in baths with no oxidant. In our own tests, three new searches in place of the one, with an earlier and less thorough way of following them up, moved 102 barriers by 4 kJ/mol (6%) on average, 13 of them by over 10, and by at most 26. Converging and vibrating the structures again in a triple-zeta basis on every atom moved 21 smaller cases' barriers by 1.2 kJ/mol (1.4%) on average, and by at most 4. The forces leave out the grid's response. Adding it, on a finer grid, moved 34 structures' free energies by 0.3 kJ/mol on average (0.4% of a typical barrier), and by at most 3.", "separate_reactants": {"about": "The zero of every level is the cluster alone at 1 mol/L, and the etchant together with its waters at 18.4 mol/L, which is pure water's 55.3 shared among such clusters, each in the continuum.", "cluster": {"centre": "Si2", "centre's_charge": 1.17, "centre's_neighbours": [{"atoms": "Si2–Si5", "group": "SiH₃, which leaves", "length_ang": 2.356, "bond_order": 0.94, "charge": 0.35}, {"atoms": "Si2–F1", "group": "F", "length_ang": 1.63, "bond_order": 0.62, "charge": -0.58, "hydrogen_bonds_accepted": 0, "angle_from_the_leaving_atom": 108}, {"atoms": "Si2–F3", "group": "F", "length_ang": 1.63, "bond_order": 0.62, "charge": -0.58, "hydrogen_bonds_accepted": 0, "angle_from_the_leaving_atom": 108}, {"atoms": "Si2–Si4", "group": "SiH₃", "length_ang": 2.356, "bond_order": 0.94, "charge": 0.35, "angle_from_the_leaving_atom": 120}], "highest_filled_eV": -9.652, "lowest_empty_eV": 0.825}, "etchant_with_its_waters": {"molecules": "3 H₂O", "highest_filled_eV": -11.383}}, "mechanism": "associative: the centre takes a new group, and the bond breaks afterwards", "lowest_path_found": [{"point": "the reactants' complex", "molecules": "Si₃H₆F₂ + 3 H₂O", "free_energy_at_25_C_kJ_per_mol": {"ωB97M-V": 20.0, "PBE0-D3(BJ)": 23.3, "r²SCAN-D4": 19.9, "LC-ωPBE-D3(BJ)": 23.9, "CCSD(T)": 26.7, "ωB97M-V in C-PCM": 19.7}, "energy_without_thermal_terms_by_ωB97M-V_kJ_per_mol": -33.0, "centre": "Si2", "centre's_charge": 1.14, "centre's_neighbours": [{"atoms": "Si2–Si5", "group": "SiH₃, which leaves", "length_ang": 2.351, "bond_order": 0.94, "charge": 0.37}, {"atoms": "Si2–F1", "group": "F", "length_ang": 1.642, "bond_order": 0.6, "charge": -0.57, "hydrogen_bonds_accepted": 1, "angle_from_the_leaving_atom": 110}, {"atoms": "Si2–F3", "group": "F", "length_ang": 1.648, "bond_order": 0.58, "charge": -0.6, "hydrogen_bonds_accepted": 0, "angle_from_the_leaving_atom": 105}, {"atoms": "Si2–Si4", "group": "SiH₃", "length_ang": 2.35, "bond_order": 0.94, "charge": 0.36, "angle_from_the_leaving_atom": 123}]}, {"point": "saddle 1", "what": "Between the two ends of its descents, Si2–O7 forms and H17 moves from O7 to O6.", "unstable_mode_per_cm": "84i", "that_mode_mostly_changes": ["O6–H17", "O7–H17"], "free_energy_at_25_C_kJ_per_mol": {"ωB97M-V": 64.0, "PBE0-D3(BJ)": 60.2, "r²SCAN-D4": 52.0, "LC-ωPBE-D3(BJ)": 65.0, "CCSD(T)": 76.1, "ωB97M-V in C-PCM": 68.6}, "energy_without_thermal_terms_by_ωB97M-V_kJ_per_mol": 12.1, "centre": "Si2", "centre's_charge": 1.24, "centre's_neighbours": [{"atoms": "Si2–Si5", "group": "SiH₃, which leaves", "length_ang": 2.411, "bond_order": 0.86, "charge": 0.23}, {"atoms": "Si2–F1", "group": "F", "length_ang": 1.68, "bond_order": 0.55, "charge": -0.61, "hydrogen_bonds_accepted": 0, "angle_from_the_leaving_atom": 87}, {"atoms": "Si2–F3", "group": "F", "length_ang": 1.725, "bond_order": 0.47, "charge": -0.62, "hydrogen_bonds_accepted": 1, "angle_from_the_leaving_atom": 167}, {"atoms": "Si2–Si4", "group": "SiH₃", "length_ang": 2.363, "bond_order": 0.9, "charge": 0.29, "angle_from_the_leaving_atom": 102}, {"atoms": "Si2–O7", "group": "OH₂", "length_ang": 1.807, "bond_order": 0.52, "charge": -0.72, "hydrogen_bonds_accepted": 0, "angle_from_the_leaving_atom": 92}], "other_changing_bonds": [{"atoms": "O6–H17", "length_ang": 1.345, "bond_order": 0.3}, {"atoms": "O7–H17", "length_ang": 1.105, "bond_order": 0.52}]}, {"point": "intermediate 1", "what": "an adduct", "molecules": "Si₃H₇OF₂⁻ + H₃O⁺ + H₂O", "free_energy_at_25_C_kJ_per_mol": {"ωB97M-V": 35.6, "PBE0-D3(BJ)": 33.1, "r²SCAN-D4": 25.4, "LC-ωPBE-D3(BJ)": 34.8, "CCSD(T)": 52.3, "ωB97M-V in C-PCM": 45.3}, "energy_without_thermal_terms_by_ωB97M-V_kJ_per_mol": -21.5, "centre": "Si2", "centre's_charge": 1.18, "centre's_neighbours": [{"atoms": "Si2–Si5", "group": "SiH₃, which leaves", "length_ang": 2.355, "bond_order": 0.92, "charge": 0.3}, {"atoms": "Si2–F1", "group": "F", "length_ang": 1.743, "bond_order": 0.46, "charge": -0.66, "hydrogen_bonds_accepted": 0, "angle_from_the_leaving_atom": 95}, {"atoms": "Si2–F3", "group": "F", "length_ang": 1.808, "bond_order": 0.39, "charge": -0.64, "hydrogen_bonds_accepted": 1, "angle_from_the_leaving_atom": 87}, {"atoms": "Si2–Si4", "group": "SiH₃", "length_ang": 2.355, "bond_order": 0.92, "charge": 0.32, "angle_from_the_leaving_atom": 124}, {"atoms": "Si2–O6", "group": "OH", "length_ang": 1.723, "bond_order": 0.64, "charge": -0.82, "hydrogen_bonds_accepted": 1, "angle_from_the_leaving_atom": 117}], "imaginary_modes_counted_as_real_per_cm": ["6i"]}, {"point": "saddle 2", "what": "Between the two ends of its descents, Si2–Si5 breaks, H17 moves from O8 to O7 and H18 moves from O7 to Si5.", "unstable_mode_per_cm": "88i", "that_mode_mostly_changes": ["Si2–Si5", "Si5–H18"], "free_energy_at_25_C_kJ_per_mol": {"ωB97M-V": 92.5, "PBE0-D3(BJ)": 92.3, "r²SCAN-D4": 85.4, "LC-ωPBE-D3(BJ)": 109.5, "CCSD(T)": 107.1, "ωB97M-V in C-PCM": 104.5}, "energy_without_thermal_terms_by_ωB97M-V_kJ_per_mol": 40.6, "centre": "Si2", "centre's_charge": 1.58, "centre's_neighbours": [{"atoms": "Si2–Si5", "group": "SiH₃, which leaves", "length_ang": 3.422, "bond_order": 0.14, "charge": -0.26}, {"atoms": "Si2–F1", "group": "F", "length_ang": 1.634, "bond_order": 0.59, "charge": -0.58, "hydrogen_bonds_accepted": 1, "angle_from_the_leaving_atom": 172}, {"atoms": "Si2–F3", "group": "F", "length_ang": 1.615, "bond_order": 0.62, "charge": -0.58, "hydrogen_bonds_accepted": 0, "angle_from_the_leaving_atom": 84}, {"atoms": "Si2–Si4", "group": "SiH₃", "length_ang": 2.326, "bond_order": 0.93, "charge": 0.34, "angle_from_the_leaving_atom": 75}, {"atoms": "Si2–O7", "group": "OH", "length_ang": 1.65, "bond_order": 0.72, "charge": -0.86, "hydrogen_bonds_accepted": 1, "angle_from_the_leaving_atom": 72}], "other_changing_bonds": [{"atoms": "Si5–H18", "length_ang": 2.436, "bond_order": 0.11}, {"atoms": "O7–H17", "length_ang": 1.556, "bond_order": 0.16}, {"atoms": "O8–H17", "length_ang": 1.021, "bond_order": 0.66}]}, {"point": "the products' complex", "molecules": "Si₂H₄OF₂ + SiH₄ + 2 H₂O", "free_energy_at_25_C_kJ_per_mol": {"ωB97M-V": -105.5, "PBE0-D3(BJ)": -87.6, "r²SCAN-D4": -102.8, "LC-ωPBE-D3(BJ)": -93.4, "CCSD(T)": -98.6, "ωB97M-V in C-PCM": -105.8}, "energy_without_thermal_terms_by_ωB97M-V_kJ_per_mol": -146.1, "centre": "Si2", "centre's_charge": 1.62, "centre's_neighbours": [{"atoms": "Si2–Si5", "group": "SiH₄, which leaves", "length_ang": 4.084, "bond_order": 0, "charge": 0.57}, {"atoms": "Si2–F1", "group": "F", "length_ang": 1.62, "bond_order": 0.62, "charge": -0.59, "hydrogen_bonds_accepted": 0}, {"atoms": "Si2–F3", "group": "F", "length_ang": 1.626, "bond_order": 0.6, "charge": -0.58, "hydrogen_bonds_accepted": 1}, {"atoms": "Si2–Si4", "group": "SiH₃", "length_ang": 2.332, "bond_order": 0.93, "charge": 0.34}, {"atoms": "Si2–O8", "group": "OH", "length_ang": 1.604, "bond_order": 0.86, "charge": -0.92, "hydrogen_bonds_accepted": 0}]}], "barrier": {"at_25_C_kJ_per_mol": {"ωB97M-V": 92.5, "PBE0-D3(BJ)": 92.3, "r²SCAN-D4": 85.4, "LC-ωPBE-D3(BJ)": 109.5, "CCSD(T)": 107.1, "ωB97M-V in C-PCM": 104.5}, "range_over_the_methods_kJ_per_mol": 24.1, "that_range_as_percent_of_ωB97M-V's_barrier": 26, "by_ωB97M-V_it_runs": "from the separate reactants to saddle 2", "its_parts_by_ωB97M-V_kJ_per_mol": {"energy_in_a_vacuum": 114.9, "the_continuum": -74.3, "zero_point_energy": 5.2, "thermal_enthalpy": -4.9, "minus_T_times_entropy": 51.7}, "the_same_rise_by_the_structures'_B3LYP-D4_kJ_per_mol": 107.7}, "rates": [{"celsius": 25, "barrier_by_ωB97M-V_kJ_per_mol": 92.5, "log10_of_the_rate_per_second_in_pure_water": {"ωB97M-V": -3.4, "PBE0-D3(BJ)": -3.4, "r²SCAN-D4": -2.2, "LC-ωPBE-D3(BJ)": -6.4, "CCSD(T)": -6.0, "ωB97M-V in C-PCM": -5.5}}, {"celsius": 80, "barrier_by_ωB97M-V_kJ_per_mol": 102.1, "log10_of_the_rate_per_second_in_pure_water": {"ωB97M-V": -2.2, "PBE0-D3(BJ)": -2.2, "r²SCAN-D4": -1.2, "LC-ωPBE-D3(BJ)": -4.7, "CCSD(T)": -4.4, "ωB97M-V in C-PCM": -4.0}}, {"celsius": 160, "barrier_by_ωB97M-V_kJ_per_mol": 116.1, "log10_of_the_rate_per_second_in_pure_water": {"ωB97M-V": -1.1, "PBE0-D3(BJ)": -1.0, "r²SCAN-D4": -0.2, "LC-ωPBE-D3(BJ)": -3.1, "CCSD(T)": -2.8, "ωB97M-V in C-PCM": -2.5}}], "other_minima": [{"point": "intermediate 2", "what": "an adduct", "molecules": "Si₃H₈OF₂ + 2 H₂O", "free_energy_at_25_C_kJ_per_mol": {"ωB97M-V": 21.9, "PBE0-D3(BJ)": 24.9, "r²SCAN-D4": 20.7, "LC-ωPBE-D3(BJ)": 22.8, "CCSD(T)": 31.9, "ωB97M-V in C-PCM": 22.3}, "energy_without_thermal_terms_by_ωB97M-V_kJ_per_mol": -29.4, "centre": "Si2", "centre's_charge": 1.15, "centre's_neighbours": [{"atoms": "Si2–Si5", "group": "SiH₃, which leaves", "length_ang": 2.352, "bond_order": 0.93, "charge": 0.33}, {"atoms": "Si2–F1", "group": "F", "length_ang": 1.715, "bond_order": 0.49, "charge": -0.64, "hydrogen_bonds_accepted": 0, "angle_from_the_leaving_atom": 92}, {"atoms": "Si2–F3", "group": "F", "length_ang": 1.653, "bond_order": 0.59, "charge": -0.6, "hydrogen_bonds_accepted": 0, "angle_from_the_leaving_atom": 117}, {"atoms": "Si2–Si4", "group": "SiH₃", "length_ang": 2.353, "bond_order": 0.93, "charge": 0.33, "angle_from_the_leaving_atom": 125}, {"atoms": "Si2–O8", "group": "OH₂", "length_ang": 2.027, "bond_order": 0.35, "charge": -0.73, "hydrogen_bonds_accepted": 0, "angle_from_the_leaving_atom": 89}]}], "net_reaction": {"about": "That bond's reaction with the neutral reagent, between separate molecules in the continuum with no explicit water, each at 1 mol/L but for water, which is pure. Against eight measured equilibria, ωB97M-V's net reactions are 28 kJ/mol (109%) too favourable for the four in which HF replaces a borate's OH, and 6 (47%) off on average for the rest.", "smiles": "F[Si](F)([SiH3])[SiH3] + O >> O[Si](F)(F)[SiH3] + [SiH4]", "free_energy_at_25_C_kJ_per_mol": {"ωB97M-V": -133.8, "PBE0-D3(BJ)": -112.8, "r²SCAN-D4": -127.5, "LC-ωPBE-D3(BJ)": -120.1, "CCSD(T)": -129.5, "ωB97M-V in C-PCM": -138.4}, "energy_without_thermal_terms_by_ωB97M-V_kJ_per_mol": -118.2}, "other_saddles_or_held_points": {"about": "These are the structures' own B3LYP-D4 energies, with no thermal terms, above the reactants' complex. None is on the paths above.", "list": [{"between": ["the reactants' complex", "intermediate 2"], "is_a_saddle": true, "energy_kJ_per_mol": 8.9, "changing_bonds_ang": ["Si–O 2.34"]}, {"between": ["the products' complex", "an intermediate with the bond broken and a new group on the centre"], "is_a_saddle": true, "energy_kJ_per_mol": 88.3, "changing_bonds_ang": ["Si–H 1.93", "O–H 1.15"]}, {"between": ["intermediate 1", "an intermediate with the bond broken and a new group on the centre"], "is_a_saddle": true, "energy_kJ_per_mol": 95.8, "changing_bonds_ang": ["Si–Si 3.51", "O–H 1.32", "O–H 1.11"]}, {"between": ["the products' complex", "intermediate 2"], "is_a_saddle": true, "energy_kJ_per_mol": 104.6, "changing_bonds_ang": ["Si–Si 3.12", "Si–H 2.46", "O–H 1.33", "O–H 1.11"]}]}, "starts_in_the_search": 8428, "series": ["Si–SiH₃, with F or SiH₃ on the centre, in which what changes is the number of SiH₃ groups on the centre", "Si(SiH₃)–SiH₃, with H or F on the centre, in which what changes is the number of F groups on the centre", "Si(SiH₃)–SiH₃, with OH or F on the centre, in which what changes is the number of F groups on the centre", "MF₂ with two M′H₃ groups, one of which leaves, in which what changes is the elements M and M′", "Si(SiH₃)F₂–SiH₃ with each etchant"], "structures_ang": {"the separate cluster": ["F 0.910 0.989 1.767", "Si 0.670 0.075 0.439", "F 2.112 -0.649 0.212", "Si 0.292 1.518 -1.384", "Si -0.909 -1.588 0.980", "H 1.452 2.432 -1.536", "H -0.944 2.298 -1.127", "H 0.124 0.700 -2.611", "H -2.196 -0.929 1.316", "H -0.420 -2.374 2.141", "H -1.090 -2.474 -0.197"], "the reactants' complex": ["F 1.679 -0.239 0.304", "Si 0.896 -0.594 -1.094", "F 1.860 -1.818 -1.630", "Si -1.181 -1.599 -0.649", "Si 1.178 1.144 -2.651", "O -0.539 1.402 -0.160", "O 0.931 -0.621 3.044", "O -1.089 1.171 2.503", "H -2.231 -0.929 -1.454", "H -1.505 -1.480 0.794", "H -1.144 -3.040 -1.016", "H 1.894 2.278 -2.014", "H -0.149 1.599 -3.134", "H 1.973 0.667 -3.814", "H -0.776 1.334 0.802", "H -1.357 1.666 -0.607", "H 0.633 -1.526 3.221", "H 1.299 -0.653 2.143", "H -1.949 0.745 2.636", "H -0.423 0.493 2.775"], "saddle 1": ["F 1.725 -1.053 -1.440", "Si 0.353 -0.730 -0.526", "F 0.557 0.919 -0.989", "Si -1.709 -0.866 -1.672", "Si 0.563 -2.957 0.374", "O -0.248 2.288 1.815", "O 0.198 -0.019 1.128", "O 1.085 3.486 -0.161", "H -2.371 -2.185 -1.470", "H -1.523 -0.676 -3.139", "H -2.649 0.188 -1.198", "H -0.480 -3.311 1.386", "H 1.880 -3.259 1.013", "H 0.405 -3.929 -0.747", "H 0.226 2.870 1.155", "H -1.192 2.504 1.737", "H -0.025 1.025 1.410", "H 0.094 -0.598 1.901", "H 1.097 2.621 -0.618", "H 2.014 3.682 0.040"], "intermediate 1": ["F 0.606 -2.067 1.591", "Si 0.551 -0.523 0.786", "F 0.406 1.090 -0.019", "Si 1.954 0.535 2.354", "Si 1.291 -1.366 -1.285", "O -1.151 -0.450 1.042", "O -2.855 0.439 -0.565", "O -1.286 1.852 -1.916", "H 2.456 -0.356 3.438", "H 1.244 1.672 3.009", "H 3.150 1.114 1.676", "H 0.275 -1.098 -2.345", "H 1.568 -2.830 -1.299", "H 2.543 -0.679 -1.715", "H -3.236 -0.300 -1.073", "H -1.492 -1.219 1.526", "H -2.161 0.038 0.120", "H -2.283 1.028 -1.223", "H -0.524 1.646 -1.323", "H -1.056 1.474 -2.780"], "saddle 2": ["F 1.520 -1.162 0.672", "Si 0.714 -0.374 -0.511", "F 1.935 0.325 -1.305", "Si -0.451 -1.936 -1.781", "Si -1.257 1.456 -2.627", "O 1.430 -0.749 3.530", "O -0.110 0.744 0.379", "O -0.017 1.189 2.911", "H -1.867 -1.909 -1.349", "H -0.330 -1.604 -3.219", "H 0.105 -3.299 -1.549", "H -1.741 2.898 -2.707", "H -0.300 1.487 -3.809", "H -2.439 0.794 -3.318", "H 0.967 -1.421 4.056", "H 1.591 -1.161 2.660", "H -0.088 1.087 1.897", "H -0.703 1.226 -0.265", "H 0.448 2.026 3.096", "H 0.592 0.384 3.239"], "the products' complex": ["F -0.803 2.753 -1.526", "Si -0.885 1.371 -0.684", "F -0.493 0.271 -1.816", "Si -3.060 1.037 0.087", "Si -0.030 -1.851 1.676", "O 2.151 -1.092 -1.778", "O 2.722 0.823 0.082", "O 0.209 1.365 0.488", "H -4.009 1.281 -1.026", "H -3.319 1.988 1.195", "H -3.189 -0.358 0.572", "H 1.393 -1.452 1.792", "H -0.185 -3.248 2.153", "H -0.461 -1.774 0.260", "H 2.635 0.097 -0.586", "H 1.249 -0.802 -1.998", "H 1.197 1.181 0.353", "H 3.113 0.405 0.865", "H 2.640 -1.038 -2.614", "H -0.875 -0.957 2.504"], "intermediate 2": ["F -2.190 -1.706 0.853", "Si -0.889 -0.725 0.319", "F -0.548 -0.250 1.864", "Si -2.324 0.649 -0.941", "Si 0.287 -2.579 -0.526", "O 2.894 -0.437 0.930", "O 0.229 3.016 0.427", "O 0.665 0.462 -0.213", "H -3.173 -0.214 -1.807", "H -3.231 1.392 -0.022", "H -1.633 1.637 -1.810", "H -0.601 -3.313 -1.468", "H 0.618 -3.508 0.591", "H 1.544 -2.244 -1.244", "H 3.643 -0.531 0.318", "H 3.225 0.138 1.638", "H -0.393 3.089 1.169", "H -0.192 3.510 -0.295", "H 1.536 0.188 0.196", "H 0.535 1.426 0.019"]}, "run_times": ["search by a learned potential (OrbMol-v2) plus a model of solvation, 3 runs (9 to 20 atoms): 17 to 1,029 s each on 16 vCPUs (AMD EPYC).", "convergence of saddles, with the descents to their ends, by B3LYP-D4 in C-PCM water, in PySCF, 6 runs (20 atoms): 383 to 911 s each on 8 vCPUs (Intel Xeon).", "relaxation of the lowest candidates by B3LYP-D4 in C-PCM water, in PySCF, 5 runs (20 atoms): 33 to 413 s each on 8 vCPUs (AMD EPYC, Intel Xeon).", "vibrations by B3LYP-D4 in C-PCM water, in PySCF, 6 runs (20 atoms): 240 to 383 s each on 16 vCPUs (AMD EPYC).", "def2-TZVPD single points in PySCF, in four functionals in SMD water, and in ωB97M-V also in C-PCM and a vacuum, 14 runs (3 to 20 atoms): 18 to 489 s each on 4 vCPUs (AMD EPYC).", "relaxation of the lowest candidates by B3LYP-D4 in C-PCM water, in PySCF, 5 runs (3 to 11 atoms): 15 to 83 s each on 4 vCPUs (AMD EPYC).", "vibrations by B3LYP-D4 in C-PCM water, in PySCF, 5 runs (3 to 11 atoms): 7 to 132 s each on 4 vCPUs (AMD EPYC, Intel Xeon).", "search by a learned potential (OrbMol-v2) plus a model of solvation, 3 runs (3 to 9 atoms): 10 to 184 s each on 4 vCPUs (AMD EPYC)."]}